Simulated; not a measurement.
{"defect": "a vacancy of Ga", "place": "0.7 Å into the Al₀.₂₅Ga₀.₇₅N from interface 1, the metal face, (0001), of Al₀.₂₅Ga₀.₇₅N under Si₃N₄", "stack": "Si₃N₄ on the polar faces of Al₀.₂₅Ga₀.₇₅N", "series": ["the Ga vacancy in a stack of Si₃N₄ on the polar faces of Al₀.₂₅Ga₀.₇₅N, by its depth at interface 1, the metal face, (0001), of Al₀.₂₅Ga₀.₇₅N under Si₃N₄"], "model": "The clean cell has 292 atoms and is 11.5 × 11.5 Å in the plane. It repeats 12 Å of Al₀.₂₅Ga₀.₇₅N and 11 Å of amorphous Si₃N₄, with no vacuum. In the plane the Al₀.₂₅Ga₀.₇₅N has r²SCAN's lattice constant of GaN (a = 3.184 Å). About a quarter of each plane's cations are Al, at random, but its band edges are an ordered alloy's. The film is one small network of about 3.0 g/cm³, which stands in for the glass. 10% of its atoms are H, which its band edges and permittivity leave out. Interface 1 has ten Ga–N and three Al–N bonds to the film. Interface 2 has seven N–Si bonds to the film, with three threefold N atoms left unbonded to it. Both faces' bonding was chosen by counting electrons, to fill every bond and to offset the crystal's polarisation. In r²SCAN the highest filled level, which lies mostly on N in the film, is 0.5 eV over the channel's valence edge. The cell has one twofold N atom, five fourfold N atoms and one fivefold Si atom. The cell has the bonds of a model of Si₃N₄ on the polar faces of GaN. That is one of 48 networks that were annealed by switching bonds under a model of springs, with 21 H atoms on chosen sorts of site. The learned potential PET-MAD relaxed the lowest, and r²SCAN chose among eight for a low energy, a clean gap, a small field in the channel and a usual density. The cell was aged until 47 anneals and pushes with PET-MAD proposed nothing that r²SCAN put 0.01 eV lower. r²SCAN then relaxed its atoms and its period. A real interface has many local structures, and this is only one.", "method": "Plane-wave PAW DFT in our DFT code, with waves that fade out about a cutoff of 510 eV and end at 561, the one k-point (¼, ¼, ¼) and 0.01 eV of Gaussian smearing. The meta-GGA r²SCAN and the screened hybrid HSE06 each relaxed all the atoms, at a fixed lattice. The learned potential PET-MAD, which knows no charge, relaxed 84 starts near this site and proposed 28 forms. Rough neutral single points, and then the relaxed states' orbitals, suggested which charges could be stable with the Fermi level between about 0.0 and 5.2 eV on HSE06's scale below. No charge past ±4 was tried, nor past ±2 in a cell that differs from the clean one only by an O atom or an added H. r²SCAN relaxed the likeliest forms, and some that were built by rule, with the charge +4, +3, +2, +1, 0, −1, −2 or −3. In each charge that it held, it also relaxed any new form among the lowest two that another learned potential found from those forms and 32 or more distortions. That search had two rounds, whose starts and forms are counted together, repeats included. The second had more and other distortions, and handed up to twice as many forms to r²SCAN. HSE06 relaxed the lowest of them and further starts, with the charge +4, +3, +2, +1, 0, −1, −2 or −3. Each charge's lowest state was then solved again, in every functional, with a free spin and a search for lower electronic states. A charge counts only if it stays at the defect. Its periodic images are removed by this study's own solution of Komsa and Pasquarello's model, with a Gaussian charge and a fitted dipole between layers of calculated permittivity, lined up at the far atoms. As a check, HSE06 relaxed each state again in a cell of twice the area, without that search. A layer's band edges are calculated apart, in the same functional on a k-mesh, and lined up by the potential at its inner atoms. They are the bulk material's, and lack a thin layer's confinement, though a monolayer's are those of the lone sheet. A crystal's have r²SCAN's shift from spin–orbit coupling, which nothing else has, and a glass's lie in the tails of its bands. No energy has vibrations or temperature.", "known_errors": "Against 10 measured levels of dangling bonds at Si and SiC under SiO₂, HSE06 was 0.58 eV off on average (28% of the gap). That failed our check, as it did no better between like cases than predicting no change. On Si its +1/0 levels were on average 0.31 eV too low (28%), and its 0/−1 levels 0.13 eV too high (12%). On SiC those of a C adatom over a second-layer C, which may not be the measured centre, were 2.01 eV too high (62%). On the hollow site, which was tried afterwards, its +1/0 level was 0.43 eV too low (13%), and its 0/−1 level 0.92 eV too high (28%). Against 46 measured levels of main-group defects in bulk crystals, placed in the middle of such stacks' channels, HSE06 gave a value for 43, and was 0.13 eV off on average (7% of the gap). That missed our marks, but beat predicting no change between like cases. Against 24 measured levels of transition metals placed likewise, HSE06 was 0.18 eV off on average (13% of the gap). That passed our check. Against 9 measured levels in insulators, which are less surely assigned, HSE06 gave a value for 7, and was 0.54 eV off on average (8% of the insulator's calculated gap), mostly too low. That missed our marks, but beat predicting no change between like cases. Against 36 measured valence offsets at insulators, HSE06 was 0.73 eV off on average (36% of their size), mostly too low. That missed our marks, but beat predicting no change between like cases. HSE06's isotropic hyperfine couplings were a median of 22% from 9 measured ones. That missed our marks, but beat predicting no change between like cases. This stack's HSE06 barrier for holes from Al₀.₂₅Ga₀.₇₅N into amorphous Si₃N₄, at its (0001) face, is 0.83 eV (19% of the latter layer's calculated gap) under one laboratory's measurement. This stack's HSE06 barrier for electrons from Al₀.₂₅Ga₀.₇₅N into amorphous Si₃N₄, at its (0001) face, is 0.70 eV (94%) over one laboratory's measurement. At the nitride's K centre (a dangling bond on Si with three N behind it), HSE06 had the neutral's spin on that Si, as measured, at 6 of 6 sites, and the measured negative U at 2 of 6 sites (with no value at 1). The mean of its two levels was 1.22 eV too low (27% of the gap). This is no independent check. A 4×4 k-mesh moved r²SCAN's formation energies of seven defects by up to 0.03 eV (about 1%) in a stack on Si that is 12 Å wide, and a Si vacancy's by 0.18 eV (about 5%) in one of 11 Å. The search for forms had one round unless the method says two, and it can miss a lower one, above all in a glass. After one round, a harder search put some charge over 0.1 eV lower in r²SCAN in 18 of 70 random defects, by 0.55 eV on average (19% of those formation energies) and up to 1.3. After two, a third round did so in 8 of 50 others, by 0.47 eV on average (23% of those formation energies) and up to 1.0. A state with fewer than two unpaired electrons had our DFT code's light search for lower electronic states, and its standard one lowered none of 180 such states. In 139 defects, VASP's r²SCAN levels on the same structures differed by 0.02 eV on average (0.8% of the first layer's HSE06 gap).", "notes": ["In HSE06 these atoms have left their sites in the clean stack, by up to 2.8 Å: in charge +4, +3, +2 and +1, N133. The energies and levels of such a charge include that rearrangement.", "In charge +2 the atoms ended in different forms in HSE06 and r²SCAN, so part of their difference is one of structure.", "A cell of twice the area moves HSE06's energy of charge +4 by +0.19 eV and +3 by +0.16 eV, so the values aren't converged to better than that.", "In HSE06 the valence band of amorphous Si₃N₄ reaches into the gap of Al₀.₂₅Ga₀.₇₅N, to 0.74 eV, so a level or a Fermi level under that lies in that band."], "conventions": "Edges, levels and orbitals count from each functional's own valence edge of Al₀.₂₅Ga₀.₇₅N, where that layer comes nearest to the defect. A formation energy has the Fermi level there, and exchanges atoms with α-Ga. A solid element has its r²SCAN structure, a dense k-mesh, and no spin unless it's Cr, Mn, Fe, Co or Ni. A hybrid's energy for a metal is a doubtful zero, as the program often warned there of an unstable state, and its search lowered Co and Ni by 0.1 to 0.3 eV an atom. Atoms keep their numbers in the clean stack. The near atoms' places count from the defect's centre, with z across the layers. Each is at its periodic image nearest that, so a bond may cross the cell's edge. An IAO charge is an atom's charge in our DFT code's intrinsic atomic orbitals. A distortion includes any shift of whole layers against each other, which so small a cell can exaggerate.", "the_site_in_the_clean_stack_in_HSE06": {"atoms": [{"atom": "Ga149", "bonds_angstrom": ["N 1.898", "N 1.951", "N 1.952", "N 1.967"], "bond_angles_degrees": [105.0, 106.4, 109.7, 110.0, 112.2, 113.2], "iao_charge": 0.84}], "distances_between_its_neighbours_angstrom": [3.05, 3.08, 3.17, 3.2, 3.25, 3.26]}, "band_edges_eV": {"HSE06": {"Al₀.₂₅Ga₀.₇₅N": {"valence": 0.0, "conduction": 3.72}, "amorphous Si₃N₄": {"valence": 0.74, "conduction": 5.19}}, "HISS": {"Al₀.₂₅Ga₀.₇₅N": {"valence": 0.0, "conduction": 4.6}, "amorphous Si₃N₄": {"valence": 0.67, "conduction": 5.95}}, "TASK": {"Al₀.₂₅Ga₀.₇₅N": {"valence": 0.0, "conduction": 3.68}, "amorphous Si₃N₄": {"valence": 0.83, "conduction": 5.34}}, "r²SCAN": {"Al₀.₂₅Ga₀.₇₅N": {"valence": 0.0, "conduction": 2.9}, "amorphous Si₃N₄": {"valence": 0.8, "conduction": 4.35}}, "G₀W₀ from HSE06, in the bulk crystal, on HSE06's scale, with no like correction to the defect's levels": {"known_error": "G₀W₀'s edges aren't shown to be better than the hybrids'. It has no vertex terms or vibrations, its gap of Si is 1.41 eV, or 26% over the 1.12 measured at room temperature, and a start from r²SCAN made seven crystals' gaps 6 to 15% narrower.", "Al₀.₂₅Ga₀.₇₅N": {"valence": -0.83, "conduction": 3.66}}}, "lowest held charges as the Fermi level rises through the gap of Al₀.₂₅Ga₀.₇₅N": {"HSE06": ["+4", "+3", "+1", "−1", "−2", "−3"], "HISS": ["+4", "+3", "+1", "−1", "−2", "−3"], "TASK": ["+3", "+1", "−1", "−2", "−3"]}, "charge_transition_levels": [{"charges": "+4/+3", "eV": {"HSE06": 0.08, "HISS": 0.54, "TASK": -0.4}, "against Al₀.₂₅Ga₀.₇₅N": {"in the gap": ["HSE06", "HISS"], "under the valence edge": ["TASK"]}, "in_HSE06": {"both_charges_can_be_the_lowest": true, "mass_weighted_distortion_angstrom_root_u": 2.0, "from the edges of Al₀.₂₅Ga₀.₇₅N, eV": {"over_valence": 0.08, "under_conduction": 3.65}, "from the edges of amorphous Si₃N₄, eV": {"over_valence": -0.67, "under_conduction": 5.11}, "at the fixed atoms of charge +4": {"vertical_level_eV": 0.87, "relaxation_energy_eV": 0.8}, "eV in a cell of twice the area": 0.05}}, {"charges": "+3/+2", "eV": {"HSE06": 1.1, "HISS": 1.5, "TASK": 0.57}, "against Al₀.₂₅Ga₀.₇₅N": {"in the gap": ["HSE06", "HISS", "TASK"]}, "in_HSE06": {"both_charges_can_be_the_lowest": false, "mass_weighted_distortion_angstrom_root_u": 8.4, "note": "The two charges differ in their bonds, so the distortion and any relaxation energy include that rebonding, which may have a barrier.", "from the edges of Al₀.₂₅Ga₀.₇₅N, eV": {"over_valence": 1.1, "under_conduction": 2.62}, "from the edges of amorphous Si₃N₄, eV": {"over_valence": 0.36, "under_conduction": 4.09}, "at the fixed atoms of charge +3": {"vertical_level_eV": 2.33, "relaxation_energy_eV": 1.23}, "eV in a cell of twice the area": 1.01}}, {"charges": "+3/+1", "eV": {"HSE06": 0.92, "HISS": 1.36, "TASK": 0.35}, "against Al₀.₂₅Ga₀.₇₅N": {"in the gap": ["HSE06", "HISS", "TASK"]}, "in_HSE06": {"both_charges_can_be_the_lowest": true, "mass_weighted_distortion_angstrom_root_u": 8.4, "note": "The two charges differ in their bonds, so the distortion and any relaxation energy include that rebonding, which may have a barrier.", "from the edges of Al₀.₂₅Ga₀.₇₅N, eV": {"over_valence": 0.92, "under_conduction": 2.8}, "from the edges of amorphous Si₃N₄, eV": {"over_valence": 0.17, "under_conduction": 4.27}, "eV in a cell of twice the area": 0.86}}, {"charges": "+2/+1", "eV": {"HSE06": 0.73, "HISS": 1.23, "TASK": 0.13, "r²SCAN": -0.02}, "against Al₀.₂₅Ga₀.₇₅N": {"in the gap": ["HSE06", "HISS", "TASK"], "under the valence edge": ["r²SCAN"]}, "in_HSE06": {"both_charges_can_be_the_lowest": false, "mass_weighted_distortion_angstrom_root_u": 1.9, "from the edges of Al₀.₂₅Ga₀.₇₅N, eV": {"over_valence": 0.73, "under_conduction": 2.99}, "from the edges of amorphous Si₃N₄, eV": {"over_valence": -0.01, "under_conduction": 4.45}, "at the fixed atoms of charge +2": {"vertical_level_eV": 1.53, "relaxation_energy_eV": 0.8}, "at the fixed atoms of charge +1": {"vertical_level_eV": 0.25}, "eV in a cell of twice the area": 0.7}}, {"charges": "+1/0", "eV": {"HSE06": 2.72, "HISS": 2.65, "TASK": 1.52, "r²SCAN": 1.63}, "against Al₀.₂₅Ga₀.₇₅N": {"in the gap": ["HSE06", "HISS", "TASK", "r²SCAN"]}, "in_HSE06": {"both_charges_can_be_the_lowest": false, "mass_weighted_distortion_angstrom_root_u": 12.9, "note": "The two charges differ in their bonds, so the distortion and any relaxation energy include that rebonding, which may have a barrier.", "from the edges of Al₀.₂₅Ga₀.₇₅N, eV": {"over_valence": 2.72, "under_conduction": 1.0}, "from the edges of amorphous Si₃N₄, eV": {"over_valence": 1.98, "under_conduction": 2.47}, "at the fixed atoms of charge +1": {"vertical_level_eV": 3.78, "relaxation_energy_eV": 1.06}, "at the fixed atoms of charge 0": {"vertical_level_eV": 0.43, "relaxation_energy_eV": 2.29}, "eV in a cell of twice the area": 2.66}}, {"charges": "+1/−1", "eV": {"HSE06": 2.2, "HISS": 2.42, "TASK": 1.32, "r²SCAN": 1.42}, "against Al₀.₂₅Ga₀.₇₅N": {"in the gap": ["HSE06", "HISS", "TASK", "r²SCAN"]}, "in_HSE06": {"both_charges_can_be_the_lowest": true, "mass_weighted_distortion_angstrom_root_u": 12.2, "note": "The two charges differ in their bonds, so the distortion and any relaxation energy include that rebonding, which may have a barrier.", "from the edges of Al₀.₂₅Ga₀.₇₅N, eV": {"over_valence": 2.2, "under_conduction": 1.52}, "from the edges of amorphous Si₃N₄, eV": {"over_valence": 1.45, "under_conduction": 2.99}, "eV in a cell of twice the area": 2.16}}, {"charges": "0/−1", "eV": {"HSE06": 1.68, "HISS": 2.18, "TASK": 1.13, "r²SCAN": 1.2}, "against Al₀.₂₅Ga₀.₇₅N": {"in the gap": ["HSE06", "HISS", "TASK", "r²SCAN"]}, "in_HSE06": {"both_charges_can_be_the_lowest": false, "mass_weighted_distortion_angstrom_root_u": 1.9, "from the edges of Al₀.₂₅Ga₀.₇₅N, eV": {"over_valence": 1.68, "under_conduction": 2.05}, "from the edges of amorphous Si₃N₄, eV": {"over_valence": 0.93, "under_conduction": 3.51}, "at the fixed atoms of charge 0": {"vertical_level_eV": 2.32, "relaxation_energy_eV": 0.65}, "at the fixed atoms of charge −1": {"vertical_level_eV": 1.12, "relaxation_energy_eV": 0.55}, "eV in a cell of twice the area": 1.65}}, {"charges": "−1/−2", "eV": {"HSE06": 2.28, "HISS": 2.82, "TASK": 1.8, "r²SCAN": 1.77}, "against Al₀.₂₅Ga₀.₇₅N": {"in the gap": ["HSE06", "HISS", "TASK", "r²SCAN"]}, "in_HSE06": {"both_charges_can_be_the_lowest": true, "mass_weighted_distortion_angstrom_root_u": 2.0, "from the edges of Al₀.₂₅Ga₀.₇₅N, eV": {"over_valence": 2.28, "under_conduction": 1.44}, "from the edges of amorphous Si₃N₄, eV": {"over_valence": 1.54, "under_conduction": 2.9}, "at the fixed atoms of charge −1": {"vertical_level_eV": 3.04, "relaxation_energy_eV": 0.76}, "at the fixed atoms of charge −2": {"vertical_level_eV": 1.59, "relaxation_energy_eV": 0.69}, "eV in a cell of twice the area": 2.24}}, {"charges": "−2/−3", "eV": {"HSE06": 2.83, "HISS": 3.36, "TASK": 2.35, "r²SCAN": 2.32}, "against Al₀.₂₅Ga₀.₇₅N": {"in the gap": ["HSE06", "HISS", "TASK", "r²SCAN"]}, "in_HSE06": {"both_charges_can_be_the_lowest": true, "mass_weighted_distortion_angstrom_root_u": 1.3, "from the edges of Al₀.₂₅Ga₀.₇₅N, eV": {"over_valence": 2.83, "under_conduction": 0.89}, "from the edges of amorphous Si₃N₄, eV": {"over_valence": 2.09, "under_conduction": 2.36}, "at the fixed atoms of charge −2": {"vertical_level_eV": 3.71, "relaxation_energy_eV": 0.88}, "at the fixed atoms of charge −3": {"vertical_level_eV": 2.09, "relaxation_energy_eV": 0.74}, "eV in a cell of twice the area": 2.85}}], "U = E(q+1) + E(q−1) − 2E(q), in eV, by q": {"+3": {"HSE06": 1.02, "HISS": 0.96, "TASK": 0.98}, "+2": {"HSE06": -0.37, "HISS": -0.27, "TASK": -0.44}, "+1": {"HSE06": 1.99, "HISS": 1.42, "TASK": 1.38, "r²SCAN": 1.65}, "0": {"HSE06": -1.05, "HISS": -0.48, "TASK": -0.39, "r²SCAN": -0.43}, "−1": {"HSE06": 0.61, "HISS": 0.64, "TASK": 0.68, "r²SCAN": 0.57}, "−2": {"HSE06": 0.55, "HISS": 0.53, "TASK": 0.54, "r²SCAN": 0.55}}, "charge_states": [{"charge": "+4", "formation_energy_eV": {"HSE06": 3.03, "HISS": 1.87}, "in_HSE06": {"net_spin_moment_mu_B": 1, "atoms": [{"atom": "N253", "bonds_angstrom": {"N133": 1.297, "Si198": 1.826, "Si211": 1.864}, "bond_angles_degrees": [101.7, 114.0, 144.1], "iao_charge": -0.54, "iao_charge_in_the_clean_stack": -1.07}, {"atom": "N135", "bonds_angstrom": {"N133": 1.276, "Ga150": 2.006, "Ga142": 2.029}, "bond_angles_degrees": [93.1, 126.8, 135.5], "iao_charge": -0.43, "iao_charge_in_the_clean_stack": -0.83}, {"atom": "N133", "bonds_angstrom": {"N135": 1.276, "N253": 1.297}, "bond_angles_degrees": [130.9], "iao_charge": 0.05, "iao_charge_in_the_clean_stack": -0.88}, {"atom": "N123", "bonds_angstrom": {"Al141": 1.883, "Ga148": 1.907, "Ga108": 1.923}, "bond_angles_degrees": [111.5, 115.9, 121.0], "iao_charge": -0.64, "iao_charge_in_the_clean_stack": -0.92}, {"atom": "Ga118", "bonds_angstrom": {"N102": 1.87, "N101": 1.873, "N104": 1.883}, "bond_angles_degrees": [119.7, 119.8, 120.0], "iao_charge": 0.91, "iao_charge_in_the_clean_stack": 0.85}, {"atom": "Ga120", "bonds_angstrom": {"N97": 1.865, "N105": 1.866, "N104": 1.882}, "bond_angles_degrees": [117.5, 118.9, 119.3], "iao_charge": 0.93, "iao_charge_in_the_clean_stack": 0.85}, {"atom": "Ga146", "bonds_angstrom": {"N128": 1.848, "N243": 1.859, "N130": 1.894}, "bond_angles_degrees": [110.5, 115.9, 129.8], "iao_charge": 0.93, "iao_charge_in_the_clean_stack": 0.86}, {"atom": "Ga147", "bonds_angstrom": {"N238": 1.828, "N134": 1.852, "N131": 1.892}, "bond_angles_degrees": [109.3, 121.3, 125.8], "iao_charge": 0.9, "iao_charge_in_the_clean_stack": 0.84}], "distances_across_the_defect_angstrom": {"N135–N133": 1.28, "N253–N133": 1.3, "N253–N135": 2.34, "N253–N123": 3.38, "N133–N123": 3.66, "N135–N123": 3.76}, "new_bonds_angstrom": {"N133–N135": 1.28, "N133–N253": 1.3}, "broken_bonds_angstrom": {"Ga118–N133": 4.69, "Ga120–N135": 3.4, "N133–Ga146": 4.29, "N133–Ga147": 3.15}, "largest_move_of_a_host_atom_angstrom": {"within 5 Å": 2.74, "beyond": 0.15}, "hirshfeld_spins": {"N123": 0.75}, "hyperfine_couplings_MHz": [{"atom": "Ga148", "isotope": "Ga-69", "isotropic": -117.7, "principal_values": [-120.6, -117.6, -114.9]}, {"atom": "Ga108", "isotope": "Ga-69", "isotropic": -101.7, "principal_values": [-108.1, -104.1, -92.7]}, {"atom": "N123", "isotope": "N-14", "isotropic": 28.9, "principal_values": [-10.0, -9.6, 106.4]}, {"atom": "Al141", "isotope": "Al-27", "isotropic": -30.4, "principal_values": [-32.2, -31.3, -27.7]}], "localised_orbitals": [{"eV": 0.66, "spin": "down", "filling": 0.0, "share_on_the_near_atoms": 0.82, "largest_shares": {"N123": 0.69}}, {"eV": 1.84, "spin": "up", "filling": 0.0, "share_on_the_near_atoms": 0.3, "largest_shares": {"Ga146": 0.2, "Ga147": 0.17, "Ga118": 0.13, "N128": 0.04}}, {"eV": 1.85, "spin": "down", "filling": 0.0, "share_on_the_near_atoms": 0.31, "largest_shares": {"Ga146": 0.2, "Ga147": 0.17, "Ga118": 0.13, "N128": 0.04}}], "included_correction_for_periodic_images_eV": 1.61, "near_atoms_angstrom": {"N133": [-0.35, 1.04, 1.08], "N253": [-0.08, 0.0, 1.81], "N135": [0.42, 1.88, 0.5], "N123": [1.59, -1.47, -0.74], "Si198": [-1.74, -0.47, 2.41], "Si211": [1.3, -1.04, 2.52], "N104": [0.0, -0.08, -3.13], "Ga148": [0.89, -3.11, -0.05], "Al141": [3.14, -0.82, 0.1], "Ga108": [1.37, -1.36, -2.65], "N151": [0.74, -2.62, 1.84], "Ga142": [2.42, 2.2, 0.46], "N243": [-1.92, -2.09, 1.84], "Ga120": [0.45, 1.74, -2.89], "Ga150": [-1.03, 3.25, 0.32], "Ga147": [-3.35, 0.97, 0.11], "Ga146": [-2.35, -2.64, 0.11], "Ga118": [-1.82, -0.58, -3.07], "N238": [-3.14, 0.32, 1.8], "N134": [-2.63, 2.55, -0.54], "N130": [-0.9, -3.58, -0.66], "N105": [-0.9, 3.0, -3.12], "N97": [2.23, 2.25, -3.1], "N102": [-3.16, 0.72, -3.13], "N101": [-2.28, -2.39, -3.16], "N131": [-4.88, 0.19, -0.68], "N128": [-4.0, -2.92, -0.67]}}, "change of HSE06's formation energy in a cell of twice the area, eV": 0.19}, {"charge": "+3", "formation_energy_eV": {"HSE06": 3.11, "HISS": 2.41}, "in_HSE06": {"net_spin_moment_mu_B": 0, "atoms": [{"atom": "N253", "bonds_angstrom": {"N133": 1.294, "Si198": 1.818, "Si211": 1.862}, "bond_angles_degrees": [101.9, 114.3, 143.7], "iao_charge": -0.53, "iao_charge_in_the_clean_stack": -1.07}, {"atom": "N135", "bonds_angstrom": {"N133": 1.279, "Ga150": 1.996, "Ga142": 2.022}, "bond_angles_degrees": [93.3, 127.2, 135.3], "iao_charge": -0.43, "iao_charge_in_the_clean_stack": -0.83}, {"atom": "N133", "bonds_angstrom": {"N135": 1.279, "N253": 1.294}, "bond_angles_degrees": [130.9], "iao_charge": 0.06, "iao_charge_in_the_clean_stack": -0.88}, {"atom": "N123", "bonds_angstrom": {"Al141": 1.815, "Ga148": 1.842, "Ga108": 1.847}, "bond_angles_degrees": [107.3, 111.7, 115.6], "iao_charge": -1.01, "iao_charge_in_the_clean_stack": -0.92}, {"atom": "Ga118", "bonds_angstrom": {"N104": 1.874, "N101": 1.875, "N102": 1.875}, "bond_angles_degrees": [118.8, 120.0, 120.1], "iao_charge": 0.91, "iao_charge_in_the_clean_stack": 0.85}, {"atom": "Ga120", "bonds_angstrom": {"N97": 1.869, "N105": 1.874, "N104": 1.875}, "bond_angles_degrees": [117.3, 118.1, 119.0], "iao_charge": 0.94, "iao_charge_in_the_clean_stack": 0.85}, {"atom": "Ga146", "bonds_angstrom": {"N128": 1.851, "N243": 1.864, "N130": 1.885}, "bond_angles_degrees": [110.8, 116.3, 128.7], "iao_charge": 0.93, "iao_charge_in_the_clean_stack": 0.86}, {"atom": "Ga147", "bonds_angstrom": {"N238": 1.83, "N134": 1.852, "N131": 1.889}, "bond_angles_degrees": [109.4, 121.2, 125.9], "iao_charge": 0.89, "iao_charge_in_the_clean_stack": 0.84}], "distances_across_the_defect_angstrom": {"N135–N133": 1.28, "N253–N133": 1.29, "N253–N135": 2.34, "N253–N123": 3.23, "N133–N123": 3.46, "N135–N123": 3.57}, "new_bonds_angstrom": {"N133–N135": 1.28, "N133–N253": 1.29}, "broken_bonds_angstrom": {"Ga118–N133": 4.66, "Ga120–N135": 3.38, "N133–Ga146": 4.28, "N133–Ga147": 3.15}, "largest_move_of_a_host_atom_angstrom": {"within 5 Å": 2.74, "beyond": 0.13}, "localised_orbitals": [{"eV": 2.16, "spin": "both", "filling": 0.0, "share_on_the_near_atoms": 0.49, "largest_shares": {"Ga146": 0.2, "Ga147": 0.17, "Ga118": 0.14, "N128": 0.04}}, {"eV": 2.94, "spin": "both", "filling": 0.0, "share_on_the_near_atoms": 0.77, "largest_shares": {"N133": 0.26, "N135": 0.15, "N253": 0.14, "Ga120": 0.12}}], "included_correction_for_periodic_images_eV": 0.88, "near_atoms_angstrom": {"N133": [-0.36, 1.04, 1.08], "N253": [-0.09, 0.01, 1.82], "N135": [0.42, 1.88, 0.51], "N123": [1.44, -1.33, -0.68], "Si211": [1.3, -1.04, 2.49], "Si198": [-1.74, -0.48, 2.4], "Ga148": [0.91, -3.0, -0.09], "Al141": [3.04, -0.85, 0.04], "N104": [0.0, -0.07, -3.17], "Ga108": [1.38, -1.35, -2.53], "Ga142": [2.41, 2.18, 0.44], "N151": [0.74, -2.63, 1.85], "Ga120": [0.45, 1.72, -2.87], "N243": [-1.92, -2.09, 1.84], "Ga150": [-1.02, 3.25, 0.32], "Ga147": [-3.35, 0.97, 0.11], "Ga146": [-2.33, -2.63, 0.1], "Ga118": [-1.8, -0.58, -3.04], "N238": [-3.14, 0.32, 1.81], "N134": [-2.63, 2.56, -0.54], "N130": [-0.9, -3.59, -0.66], "N105": [-0.9, 3.0, -3.12], "N97": [2.23, 2.26, -3.1], "N102": [-3.15, 0.72, -3.12], "N101": [-2.28, -2.39, -3.16], "N131": [-4.88, 0.19, -0.68], "N128": [-4.0, -2.91, -0.66]}}, "change of HSE06's formation energy in a cell of twice the area, eV": 0.16}, {"charge": "+2", "formation_energy_eV": {"HSE06": 4.21, "HISS": 3.91, "r²SCAN": 5.7}, "in_HSE06": {"net_spin_moment_mu_B": 1, "atoms": [{"atom": "N253", "bonds_angstrom": {"N133": 1.296, "Si198": 1.84, "Si211": 1.851}, "bond_angles_degrees": [102.0, 114.2, 143.8], "iao_charge": -0.55, "iao_charge_in_the_clean_stack": -1.07}, {"atom": "N135", "bonds_angstrom": {"N133": 1.277, "Ga150": 2.023, "Ga142": 2.027}, "bond_angles_degrees": [91.7, 128.7, 135.2], "iao_charge": -0.43, "iao_charge_in_the_clean_stack": -0.83}, {"atom": "N133", "bonds_angstrom": {"N135": 1.277, "N253": 1.296}, "bond_angles_degrees": [131.3], "iao_charge": 0.06, "iao_charge_in_the_clean_stack": -0.88}, {"atom": "N123", "bonds_angstrom": {"Al141": 1.879, "Ga148": 1.908, "Ga108": 1.919}, "bond_angles_degrees": [110.3, 116.9, 122.0], "iao_charge": -0.64, "iao_charge_in_the_clean_stack": -0.92}, {"atom": "Ga118", "bonds_angstrom": {"N102": 1.956, "N101": 1.964, "N104": 1.987, "Ga146": 2.81}, "bond_angles_degrees": [76.4, 107.3, 107.7, 108.9, 122.3, 125.9], "iao_charge": 0.62, "iao_charge_in_the_clean_stack": 0.85}, {"atom": "Ga120", "bonds_angstrom": {"N105": 1.873, "N97": 1.879, "N104": 1.881}, "bond_angles_degrees": [117.1, 117.6, 120.7], "iao_charge": 0.92, "iao_charge_in_the_clean_stack": 0.85}, {"atom": "Ga146", "bonds_angstrom": {"N243": 1.944, "N128": 1.947, "N130": 1.974, "Ga118": 2.81}, "bond_angles_degrees": [94.4, 95.9, 102.6, 106.0, 115.9, 137.3], "iao_charge": 0.67, "iao_charge_in_the_clean_stack": 0.86}, {"atom": "Ga147", "bonds_angstrom": {"N238": 1.909, "N134": 1.945, "N131": 1.955}, "bond_angles_degrees": [104.3, 111.1, 111.6], "iao_charge": 0.68, "iao_charge_in_the_clean_stack": 0.84}], "distances_across_the_defect_angstrom": {"N135–N133": 1.28, "N253–N133": 1.3, "N253–N135": 2.35, "N253–N123": 3.41, "N133–N123": 3.68, "N135–N123": 3.77}, "new_bonds_angstrom": {"Ga118–Ga146": 2.81, "N133–N135": 1.28, "N133–N253": 1.3}, "broken_bonds_angstrom": {"Ga118–N133": 4.17, "Ga120–N135": 3.35, "N133–Ga146": 3.98, "N133–Ga147": 3.02}, "largest_move_of_a_host_atom_angstrom": {"within 5 Å": 2.77, "beyond": 0.1}, "hirshfeld_spins": {"N123": 0.74}, "hyperfine_couplings_MHz": [{"atom": "Ga148", "isotope": "Ga-69", "isotropic": -112.0, "principal_values": [-114.7, -112.5, -109.0]}, {"atom": "Ga108", "isotope": "Ga-69", "isotropic": -100.6, "principal_values": [-106.5, -102.8, -92.6]}, {"atom": "N123", "isotope": "N-14", "isotropic": 28.6, "principal_values": [-10.2, -9.8, 105.9]}, {"atom": "Al141", "isotope": "Al-27", "isotropic": -30.9, "principal_values": [-32.8, -31.8, -28.0]}], "localised_orbitals": [{"eV": 1.33, "spin": "down", "filling": 0.0, "share_on_the_near_atoms": 0.82, "largest_shares": {"N123": 0.69}}, {"eV": 3.14, "spin": "up", "filling": 0.0, "share_on_the_near_atoms": 0.79, "largest_shares": {"N133": 0.28, "N135": 0.16, "N253": 0.15, "Ga120": 0.1}}, {"eV": 3.17, "spin": "down", "filling": 0.0, "share_on_the_near_atoms": 0.79, "largest_shares": {"N133": 0.27, "N135": 0.16, "N253": 0.15, "Ga120": 0.1}}], "included_correction_for_periodic_images_eV": 0.43, "near_atoms_angstrom": {"N133": [-0.33, 1.06, 1.09], "N253": [-0.08, 0.03, 1.82], "N135": [0.44, 1.89, 0.5], "N123": [1.61, -1.48, -0.73], "Si211": [1.29, -1.03, 2.5], "Si198": [-1.76, -0.46, 2.39], "N104": [-0.07, -0.1, -3.07], "Ga118": [-1.87, -0.61, -2.41], "Ga147": [-3.08, 0.63, -0.1], "Ga146": [-2.24, -2.21, -0.13], "Ga148": [0.89, -3.11, -0.07], "Ga108": [1.35, -1.35, -2.63], "N151": [0.73, -2.61, 1.82], "Al141": [3.16, -0.83, 0.1], "Ga142": [2.44, 2.2, 0.44], "N243": [-1.94, -2.05, 1.79], "Ga120": [0.43, 1.7, -2.85], "Ga150": [-1.06, 3.23, 0.28], "N238": [-3.13, 0.37, 1.79], "N134": [-2.64, 2.47, -0.54], "N130": [-0.9, -3.55, -0.67], "N97": [2.21, 2.24, -3.08], "N105": [-0.91, 2.99, -3.11], "N102": [-3.15, 0.69, -3.12], "N101": [-2.28, -2.38, -3.15], "N131": [-4.88, 0.16, -0.7], "N128": [-3.97, -2.93, -0.67]}}, "change of HSE06's formation energy in a cell of twice the area, eV": 0.08, "higher_forms_without_the_electronic_search": {"HSE06": [{"eV_higher": 0.25, "net_spin_moment_mu_B": 1, "new_bonds_angstrom": {"Ga118–Ga146": 2.82, "N133–N135": 1.28, "N133–N253": 1.29}, "broken_bonds_angstrom": {"Ga118–N133": 4.5, "Ga120–N135": 3.24, "N133–Ga146": 4.34, "N133–Ga147": 3.99}}], "r²SCAN": [{"eV_higher": 0.26, "net_spin_moment_mu_B": 1, "new_bonds_angstrom": {"N135–N253": 1.24}, "broken_bonds_angstrom": {"Ga120–N135": 3.97, "N135–Ga142": 2.41, "N135–Ga150": 2.37}}, {"eV_higher": 1.03, "net_spin_moment_mu_B": 1, "new_bonds_angstrom": {"Ga108–Ga148": 2.7, "N123–N133": 1.45, "N123–N135": 1.46, "N123–N253": 1.42}, "broken_bonds_angstrom": {"Ga108–N123": 3.58, "N123–Al141": 3.68, "N123–Ga148": 3.49}}]}}, {"charge": "+1", "formation_energy_eV": {"HSE06": 4.94, "HISS": 5.14, "r²SCAN": 5.68}, "in_HSE06": {"net_spin_moment_mu_B": 0, "atoms": [{"atom": "N253", "bonds_angstrom": {"N133": 1.293, "Si198": 1.832, "Si211": 1.85}, "bond_angles_degrees": [102.1, 114.5, 143.4], "iao_charge": -0.54, "iao_charge_in_the_clean_stack": -1.07}, {"atom": "N135", "bonds_angstrom": {"N133": 1.279, "Ga150": 2.014, "Ga142": 2.021}, "bond_angles_degrees": [92.0, 129.1, 135.0], "iao_charge": -0.43, "iao_charge_in_the_clean_stack": -0.83}, {"atom": "N133", "bonds_angstrom": {"N135": 1.279, "N253": 1.293}, "bond_angles_degrees": [131.3], "iao_charge": 0.06, "iao_charge_in_the_clean_stack": -0.88}, {"atom": "N123", "bonds_angstrom": {"Al141": 1.809, "Ga148": 1.843, "Ga108": 1.846}, "bond_angles_degrees": [106.5, 113.1, 116.7], "iao_charge": -1.02, "iao_charge_in_the_clean_stack": -0.92}, {"atom": "Ga118", "bonds_angstrom": {"N102": 1.966, "N101": 1.97, "N104": 1.976, "Ga146": 2.815}, "bond_angles_degrees": [76.1, 107.2, 107.6, 108.2, 123.1, 125.7], "iao_charge": 0.63, "iao_charge_in_the_clean_stack": 0.85}, {"atom": "Ga120", "bonds_angstrom": {"N104": 1.874, "N105": 1.882, "N97": 1.884}, "bond_angles_degrees": [116.4, 116.8, 121.0], "iao_charge": 0.92, "iao_charge_in_the_clean_stack": 0.85}, {"atom": "Ga146", "bonds_angstrom": {"N243": 1.947, "N128": 1.95, "N130": 1.963, "Ga118": 2.815}, "bond_angles_degrees": [94.8, 96.1, 102.7, 106.2, 115.5, 137.1], "iao_charge": 0.68, "iao_charge_in_the_clean_stack": 0.86}, {"atom": "Ga147", "bonds_angstrom": {"N238": 1.916, "N134": 1.952, "N131": 1.955}, "bond_angles_degrees": [103.9, 110.4, 111.0], "iao_charge": 0.67, "iao_charge_in_the_clean_stack": 0.84}], "distances_across_the_defect_angstrom": {"N135–N133": 1.28, "N253–N133": 1.29, "N253–N135": 2.34, "N253–N123": 3.25, "N133–N123": 3.49, "N135–N123": 3.59}, "new_bonds_angstrom": {"Ga118–Ga146": 2.81, "N133–N135": 1.28, "N133–N253": 1.29}, "broken_bonds_angstrom": {"Ga118–N133": 4.16, "Ga120–N135": 3.33, "N133–Ga146": 3.97, "N133–Ga147": 3.01}, "largest_move_of_a_host_atom_angstrom": {"within 5 Å": 2.77, "beyond": 0.1}, "localised_orbitals": [{"eV": 0.29, "spin": "both", "filling": 1.0, "share_on_the_near_atoms": 0.55, "largest_shares": {"N123": 0.41}}, {"eV": 3.55, "spin": "both", "filling": 0.0, "share_on_the_near_atoms": 0.76, "largest_shares": {"N133": 0.25, "N135": 0.14, "N253": 0.14, "Ga120": 0.13}}], "included_correction_for_periodic_images_eV": 0.1, "near_atoms_angstrom": {"N133": [-0.34, 1.06, 1.09], "N253": [-0.08, 0.04, 1.83], "N135": [0.44, 1.89, 0.5], "N123": [1.47, -1.34, -0.67], "Si211": [1.29, -1.03, 2.47], "Si198": [-1.75, -0.47, 2.39], "N104": [-0.07, -0.1, -3.09], "Ga118": [-1.85, -0.6, -2.41], "Ga147": [-3.07, 0.62, -0.11], "Ga148": [0.91, -3.0, -0.11], "Ga146": [-2.23, -2.21, -0.13], "Ga108": [1.36, -1.34, -2.51], "Al141": [3.06, -0.86, 0.04], "N151": [0.72, -2.62, 1.84], "Ga142": [2.44, 2.18, 0.43], "Ga120": [0.43, 1.69, -2.83], "N243": [-1.94, -2.06, 1.79], "Ga150": [-1.05, 3.23, 0.28], "N238": [-3.12, 0.37, 1.79], "N134": [-2.63, 2.47, -0.54], "N130": [-0.9, -3.55, -0.66], "N97": [2.21, 2.25, -3.08], "N105": [-0.9, 2.99, -3.11], "N102": [-3.15, 0.7, -3.12], "N101": [-2.29, -2.37, -3.15], "N131": [-4.87, 0.16, -0.69], "N128": [-3.96, -2.93, -0.66]}}, "change of HSE06's formation energy in a cell of twice the area, eV": 0.04, "higher_forms_without_the_electronic_search": {"r²SCAN": [{"eV_higher": 0.38, "net_spin_moment_mu_B": 0, "new_bonds_angstrom": {"Ga118–Ga146": 2.8, "N133–N135": 1.29, "N133–N253": 1.3}, "broken_bonds_angstrom": {"Ga118–N133": 4.54, "Ga120–N135": 3.22, "N133–Ga146": 4.38, "N133–Ga147": 4.02}}, {"eV_higher": 0.73, "net_spin_moment_mu_B": 0, "new_bonds_angstrom": {"N135–N253": 1.24}, "broken_bonds_angstrom": {"Ga120–N135": 3.95, "N135–Ga142": 2.38, "N135–Ga150": 2.36}}, {"eV_higher": 1.13, "net_spin_moment_mu_B": 4}, {"eV_higher": 1.16, "net_spin_moment_mu_B": 2}, {"eV_higher": 1.53, "net_spin_moment_mu_B": 0, "new_bonds_angstrom": {"Ga108–Ga148": 2.66, "N123–N133": 1.6, "N123–N135": 1.55, "N123–N253": 1.48}, "broken_bonds_angstrom": {"Ga108–N123": 3.38, "N123–Al141": 3.44, "N123–Ga148": 3.29}}]}}, {"charge": "0", "formation_energy_eV": {"HSE06": 7.66, "HISS": 7.79, "r²SCAN": 7.31}, "in_HSE06": {"net_spin_moment_mu_B": 3, "atoms": [{"atom": "N253", "bonds_angstrom": {"Si198": 1.742, "Si211": 1.758}, "bond_angles_degrees": [116.3], "iao_charge": -0.78, "iao_charge_in_the_clean_stack": -1.07}, {"atom": "N135", "bonds_angstrom": {"Ga150": 1.968, "Ga142": 1.981, "Ga120": 2.038}, "bond_angles_degrees": [111.2, 112.3, 126.1], "iao_charge": -0.55, "iao_charge_in_the_clean_stack": -0.83}, {"atom": "N133", "bonds_angstrom": {"Ga118": 1.895, "Ga146": 1.906, "Ga147": 1.91}, "bond_angles_degrees": [114.8, 114.9, 116.8], "iao_charge": -0.6, "iao_charge_in_the_clean_stack": -0.88}, {"atom": "N123", "bonds_angstrom": {"Al141": 1.816, "Ga148": 1.849, "Ga108": 1.855}, "bond_angles_degrees": [108.4, 113.2, 116.8], "iao_charge": -0.96, "iao_charge_in_the_clean_stack": -0.92}], "distances_across_the_defect_angstrom": {"N253–N135": 3.16, "N253–N123": 3.31, "N253–N133": 3.35, "N133–N123": 3.55, "N135–N123": 3.57, "N135–N133": 3.7}, "largest_move_of_a_host_atom_angstrom": {"within 5 Å": 0.29, "beyond": 0.04}, "hirshfeld_spins": {"N135": 0.79, "N253": 0.73, "N133": 0.73, "N123": 0.13}, "hyperfine_couplings_MHz": [{"atom": "N135", "isotope": "N-14", "isotropic": 12.9, "principal_values": [-0.7, -0.5, 39.9]}, {"atom": "N133", "isotope": "N-14", "isotropic": 12.2, "principal_values": [-0.6, -0.6, 37.6]}, {"atom": "N253", "isotope": "N-14", "isotropic": 10.7, "principal_values": [-2.5, -1.2, 35.7]}, {"atom": "Si198", "isotope": "Si-29", "isotropic": 11.6, "principal_values": [11.2, 11.6, 11.9]}], "localised_orbitals": [{"eV": 0.3, "spin": "up", "filling": 1.0, "share_on_the_near_atoms": 0.41, "largest_shares": {"N123": 0.33}}, {"eV": 0.67, "spin": "down", "filling": 1.0, "share_on_the_near_atoms": 0.72, "largest_shares": {"N123": 0.51}}, {"eV": 2.1, "spin": "down", "filling": 0.0, "share_on_the_near_atoms": 0.82, "largest_shares": {"N133": 0.45, "N253": 0.12, "N123": 0.1}}, {"eV": 2.58, "spin": "down", "filling": 0.0, "share_on_the_near_atoms": 0.83, "largest_shares": {"N135": 0.62}}, {"eV": 2.66, "spin": "down", "filling": 0.0, "share_on_the_near_atoms": 0.84, "largest_shares": {"N253": 0.55, "N133": 0.14}}], "included_correction_for_periodic_images_eV": 0.0, "near_atoms_angstrom": {"N253": [-0.11, -0.01, 1.92], "N123": [1.45, -1.36, -0.68], "N135": [0.51, 2.07, -0.37], "N133": [-2.02, -0.6, -0.76], "Si211": [1.19, -1.05, 2.49], "Si198": [-1.72, -0.47, 2.38], "Ga120": [0.45, 1.74, -2.38], "N104": [0.01, -0.01, -3.12], "Ga148": [0.88, -3.02, -0.1], "Al141": [3.03, -0.85, 0.06], "Ga108": [1.35, -1.32, -2.53], "Ga118": [-1.77, -0.56, -2.64], "Ga147": [-3.15, 0.74, -0.01], "Ga142": [2.37, 2.19, 0.31], "Ga146": [-2.24, -2.34, -0.02], "N151": [0.7, -2.67, 1.85], "Ga150": [-1.01, 3.17, 0.21]}}, "change of HSE06's formation energy in a cell of twice the area, eV": -0.01, "higher_forms_without_the_electronic_search": {"HSE06": [{"eV_higher": 0.02, "net_spin_moment_mu_B": 1}], "r²SCAN": [{"eV_higher": 0.05, "net_spin_moment_mu_B": 1}, {"eV_higher": 0.36, "net_spin_moment_mu_B": 1, "new_bonds_angstrom": {"Ga118–Ga146": 2.74, "Ga118–Ga147": 2.82, "N133–N135": 1.44, "N133–N253": 1.41}, "broken_bonds_angstrom": {"Ga118–N133": 3.48, "N133–Ga146": 3.46, "N133–Ga147": 2.77}}, {"eV_higher": 1.37, "net_spin_moment_mu_B": 3, "new_bonds_angstrom": {"N135–N253": 1.39}, "broken_bonds_angstrom": {"Ga120–N135": 3.45}}, {"eV_higher": 2.92, "net_spin_moment_mu_B": 3, "new_bonds_angstrom": {"N133–N135": 1.43, "N133–N253": 1.41}, "broken_bonds_angstrom": {"Ga118–N133": 3.42, "N133–Ga146": 3.5, "N133–Ga147": 2.83}}]}}, {"charge": "−1", "formation_energy_eV": {"HSE06": 9.34, "HISS": 9.97, "r²SCAN": 8.51}, "in_HSE06": {"net_spin_moment_mu_B": 2, "atoms": [{"atom": "N253", "bonds_angstrom": {"Si198": 1.744, "Si211": 1.753}, "bond_angles_degrees": [116.6], "iao_charge": -0.77, "iao_charge_in_the_clean_stack": -1.07}, {"atom": "N135", "bonds_angstrom": {"Ga150": 1.965, "Ga142": 1.976, "Ga120": 2.032}, "bond_angles_degrees": [110.8, 112.4, 127.0], "iao_charge": -0.54, "iao_charge_in_the_clean_stack": -0.83}, {"atom": "N133", "bonds_angstrom": {"Ga118": 1.84, "Ga147": 1.844, "Ga146": 1.851}, "bond_angles_degrees": [110.3, 111.8, 112.1], "iao_charge": -0.93, "iao_charge_in_the_clean_stack": -0.88}, {"atom": "N123", "bonds_angstrom": {"Al141": 1.794, "Ga148": 1.835, "Ga108": 1.84}, "bond_angles_degrees": [108.6, 114.9, 118.5], "iao_charge": -1.0, "iao_charge_in_the_clean_stack": -0.92}], "distances_across_the_defect_angstrom": {"N253–N135": 3.17, "N253–N133": 3.22, "N253–N123": 3.39, "N133–N123": 3.48, "N135–N133": 3.56, "N135–N123": 3.61}, "largest_move_of_a_host_atom_angstrom": {"within 5 Å": 0.23, "beyond": 0.04}, "hirshfeld_spins": {"N135": 0.79, "N253": 0.73}, "hyperfine_couplings_MHz": [{"atom": "N135", "isotope": "N-14", "isotropic": 20.0, "principal_values": [-0.5, -0.2, 60.7]}, {"atom": "N253", "isotope": "N-14", "isotropic": 16.1, "principal_values": [-3.8, -2.2, 54.1]}, {"atom": "Si211", "isotope": "Si-29", "isotropic": 15.7, "principal_values": [15.3, 15.6, 16.1]}, {"atom": "N262", "isotope": "N-14", "isotropic": 5.3, "principal_values": [3.9, 4.0, 8.1]}], "localised_orbitals": [{"eV": 0.86, "spin": "up", "filling": 1.0, "share_on_the_near_atoms": 0.72, "largest_shares": {"N133": 0.34, "N123": 0.24}}, {"eV": 0.88, "spin": "down", "filling": 1.0, "share_on_the_near_atoms": 0.67, "largest_shares": {"N133": 0.27, "N123": 0.24, "N253": 0.06, "N243": 0.04}}, {"eV": 1.22, "spin": "up", "filling": 1.0, "share_on_the_near_atoms": 0.77, "largest_shares": {"N123": 0.37, "N133": 0.29}}, {"eV": 1.4, "spin": "down", "filling": 1.0, "share_on_the_near_atoms": 0.8, "largest_shares": {"N123": 0.35, "N133": 0.33}}, {"eV": 2.9, "spin": "down", "filling": 0.0, "share_on_the_near_atoms": 0.84, "largest_shares": {"N135": 0.45, "N253": 0.23}}, {"eV": 3.12, "spin": "down", "filling": 0.0, "share_on_the_near_atoms": 0.84, "largest_shares": {"N253": 0.46, "N135": 0.26}}], "included_correction_for_periodic_images_eV": 0.11, "near_atoms_angstrom": {"N253": [-0.1, 0.02, 1.95], "N133": [-1.87, -0.55, -0.68], "N123": [1.5, -1.38, -0.68], "N135": [0.51, 2.08, -0.38], "Si211": [1.19, -1.05, 2.47], "Si198": [-1.73, -0.47, 2.35], "Ga120": [0.44, 1.72, -2.38], "N104": [0.01, -0.02, -3.12], "Ga148": [0.87, -3.0, -0.1], "Ga118": [-1.78, -0.55, -2.52], "Ga108": [1.35, -1.31, -2.52], "Ga146": [-2.22, -2.25, -0.05], "Al141": [3.05, -0.86, 0.06], "Ga147": [-3.1, 0.67, -0.05], "Ga142": [2.36, 2.18, 0.31], "N151": [0.69, -2.67, 1.85], "Ga150": [-1.03, 3.16, 0.19]}}, "change of HSE06's formation energy in a cell of twice the area, eV": -0.04, "higher_forms_without_the_electronic_search": {"r²SCAN": [{"eV_higher": 0.74, "net_spin_moment_mu_B": 0}, {"eV_higher": 0.94, "net_spin_moment_mu_B": 0, "new_bonds_angstrom": {"N135–N253": 1.53}, "broken_bonds_angstrom": {"Ga120–N135": 3.41}}]}}, {"charge": "−2", "formation_energy_eV": {"HSE06": 11.62, "HISS": 12.79, "r²SCAN": 10.28}, "in_HSE06": {"net_spin_moment_mu_B": 1, "atoms": [{"atom": "N253", "bonds_angstrom": {"Si198": 1.735, "Si211": 1.742}, "bond_angles_degrees": [117.8], "iao_charge": -0.77, "iao_charge_in_the_clean_stack": -1.07}, {"atom": "N135", "bonds_angstrom": {"Ga150": 1.865, "Ga142": 1.879, "Ga120": 1.906}, "bond_angles_degrees": [109.7, 111.9, 125.5], "iao_charge": -0.89, "iao_charge_in_the_clean_stack": -0.83}, {"atom": "N133", "bonds_angstrom": {"Ga118": 1.834, "Ga146": 1.839, "Ga147": 1.84}, "bond_angles_degrees": [111.3, 112.5, 113.2], "iao_charge": -0.93, "iao_charge_in_the_clean_stack": -0.88}, {"atom": "N123", "bonds_angstrom": {"Al141": 1.79, "Ga148": 1.827, "Ga108": 1.834}, "bond_angles_degrees": [109.6, 116.2, 118.6], "iao_charge": -1.0, "iao_charge_in_the_clean_stack": -0.92}], "distances_across_the_defect_angstrom": {"N253–N135": 3.19, "N253–N133": 3.28, "N253–N123": 3.45, "N133–N123": 3.52, "N135–N133": 3.54, "N135–N123": 3.6}, "largest_move_of_a_host_atom_angstrom": {"within 5 Å": 0.22, "beyond": 0.2}, "hirshfeld_spins": {"N253": 0.72}, "hyperfine_couplings_MHz": [{"atom": "N253", "isotope": "N-14", "isotropic": 28.5, "principal_values": [-10.4, -9.9, 105.6]}, {"atom": "Si198", "isotope": "Si-29", "isotropic": 34.3, "principal_values": [32.8, 34.7, 35.6]}, {"atom": "Si211", "isotope": "Si-29", "isotropic": 31.7, "principal_values": [30.6, 31.9, 32.8]}, {"atom": "N262", "isotope": "N-14", "isotropic": 12.5, "principal_values": [9.6, 9.6, 18.5]}], "localised_orbitals": [{"eV": 1.66, "spin": "up", "filling": 1.0, "share_on_the_near_atoms": 0.81, "largest_shares": {"N133": 0.32, "N123": 0.21, "N135": 0.16}}, {"eV": 1.75, "spin": "down", "filling": 1.0, "share_on_the_near_atoms": 0.81, "largest_shares": {"N133": 0.28, "N135": 0.26, "N123": 0.16}}, {"eV": 1.77, "spin": "up", "filling": 1.0, "share_on_the_near_atoms": 0.79, "largest_shares": {"N135": 0.39, "N123": 0.21, "N133": 0.08}}, {"eV": 1.84, "spin": "down", "filling": 1.0, "share_on_the_near_atoms": 0.79, "largest_shares": {"N135": 0.28, "N123": 0.25, "N133": 0.14}}, {"eV": 3.45, "spin": "down", "filling": 0.0, "share_on_the_near_atoms": 0.84, "largest_shares": {"N253": 0.67}}], "included_correction_for_periodic_images_eV": 0.47, "near_atoms_angstrom": {"N253": [-0.1, 0.02, 2.01], "N133": [-1.9, -0.56, -0.68], "N135": [0.5, 2.03, -0.39], "N123": [1.52, -1.41, -0.69], "Ga120": [0.45, 1.74, -2.27], "Si211": [1.19, -1.06, 2.48], "Si198": [-1.73, -0.47, 2.35], "Ga118": [-1.76, -0.55, -2.51], "N104": [0.01, -0.01, -3.12], "Ga108": [1.34, -1.3, -2.51], "Ga148": [0.87, -3.01, -0.1], "Ga142": [2.26, 2.18, 0.25], "Al141": [3.04, -0.85, 0.06], "Ga147": [-3.09, 0.69, -0.05], "Ga146": [-2.22, -2.26, -0.05], "Ga150": [-0.93, 3.1, 0.12], "N151": [0.68, -2.67, 1.85]}}, "change of HSE06's formation energy in a cell of twice the area, eV": -0.08}, {"charge": "−3", "formation_energy_eV": {"HSE06": 14.45, "HISS": 16.15, "r²SCAN": 12.6}, "in_HSE06": {"net_spin_moment_mu_B": 0, "atoms": [{"atom": "N253", "bonds_angstrom": {"Si211": 1.637, "Si198": 1.651}, "bond_angles_degrees": [116.8], "iao_charge": -1.17, "iao_charge_in_the_clean_stack": -1.07}, {"atom": "N135", "bonds_angstrom": {"Ga150": 1.861, "Ga142": 1.876, "Ga120": 1.89}, "bond_angles_degrees": [111.2, 113.4, 125.7], "iao_charge": -0.89, "iao_charge_in_the_clean_stack": -0.83}, {"atom": "N133", "bonds_angstrom": {"Ga118": 1.812, "Ga147": 1.831, "Ga146": 1.832}, "bond_angles_degrees": [112.9, 114.3, 115.4], "iao_charge": -0.94, "iao_charge_in_the_clean_stack": -0.88}, {"atom": "N123", "bonds_angstrom": {"Al141": 1.786, "Ga108": 1.817, "Ga148": 1.824}, "bond_angles_degrees": [111.8, 116.0, 121.0], "iao_charge": -1.01, "iao_charge_in_the_clean_stack": -0.92}], "distances_across_the_defect_angstrom": {"N253–N135": 3.2, "N253–N133": 3.34, "N253–N123": 3.5, "N133–N123": 3.61, "N135–N133": 3.62, "N135–N123": 3.67}, "largest_move_of_a_host_atom_angstrom": {"within 5 Å": 0.28, "beyond": 0.16}, "localised_orbitals": [{"eV": 1.77, "spin": "both", "filling": 1.0, "share_on_the_near_atoms": 0.68, "largest_shares": {"N253": 0.3, "N123": 0.16, "N243": 0.15, "N133": 0.1}}, {"eV": 2.15, "spin": "both", "filling": 1.0, "share_on_the_near_atoms": 0.81, "largest_shares": {"N135": 0.27, "N133": 0.24, "N123": 0.16, "N253": 0.04}}, {"eV": 2.24, "spin": "both", "filling": 1.0, "share_on_the_near_atoms": 0.79, "largest_shares": {"N135": 0.28, "N123": 0.23, "N133": 0.11, "N253": 0.06}}, {"eV": 2.4, "spin": "both", "filling": 1.0, "share_on_the_near_atoms": 0.82, "largest_shares": {"N253": 0.51, "N133": 0.14}}], "included_correction_for_periodic_images_eV": 1.05, "near_atoms_angstrom": {"N253": [-0.09, 0.04, 1.98], "N133": [-1.95, -0.58, -0.73], "N135": [0.51, 2.06, -0.42], "N123": [1.56, -1.45, -0.73], "Si211": [1.11, -0.98, 2.44], "Si198": [-1.63, -0.42, 2.35], "Ga120": [0.45, 1.73, -2.28], "Ga148": [0.87, -3.0, -0.08], "N104": [0.01, -0.01, -3.13], "Ga142": [2.25, 2.17, 0.26], "Ga118": [-1.78, -0.55, -2.53], "Ga146": [-2.21, -2.24, -0.02], "Ga108": [1.34, -1.31, -2.53], "Ga147": [-3.08, 0.68, -0.03], "Al141": [3.04, -0.85, 0.07], "Ga150": [-0.94, 3.1, 0.13], "N151": [0.68, -2.67, 1.85]}}, "change of HSE06's formation energy in a cell of twice the area, eV": -0.06}], "charges_tried_and_not_held": {"r²SCAN": {"+4": "a hole lay in the stack's own filled states, wholly or in part"}}, "agreement_of_the_functionals": {"formation_energies_of_one_sign": "8 of 8"}, "run_times": ["r²SCAN relaxation in our DFT code, 43 runs (291 to 292 atoms): 58 to 3,655 s each on 16 vCPUs (AMD EPYC, AMD EPYC 9755, Intel Xeon, Intel Xeon 6975P-C).", "search of the defect's forms with the learned potential PET-MAD, 2 runs (291 atoms): 449 to 616 s each on 16 vCPUs (AMD EPYC).", "r²SCAN single point with a search for lower states in our DFT code, 8 runs (291 to 292 atoms): 137 to 2,096 s each on 16 vCPUs (AMD EPYC, Intel Xeon, Intel Xeon Platinum 8259CL).", "r²SCAN rough single points on the proposed forms in our DFT code, 8 runs (291 atoms): 54 to 276 s each on 16 vCPUs (AMD EPYC, Intel Xeon, Intel Xeon 6975P-C).", "relaxations with a learned potential, and not DFT, 12 runs (291 atoms): 9 to 21 s each on one shared H100.", "r²SCAN relaxation in our DFT code (291 atoms): 12 s on one H100.", "HSE06 relaxation in our DFT code, 4 runs (291 to 292 atoms): 342 to 1,098 s each on 16 vCPUs (AMD EPYC, Intel Xeon, Intel Xeon 6975P-C).", "HSE06 single point with a search for lower states in our DFT code (292 atoms): 37 s on one H200.", "HSE06 relaxation in our DFT code, 8 runs (291 atoms): 472 to 1,802 s each on 32 vCPUs (AMD EPYC, Intel Xeon).", "HSE06 single point with a search for lower states in our DFT code, 20 runs (291 atoms): 761 to 9,543 s each on 32 vCPUs (AMD EPYC, Intel Xeon).", "HISS single point with a search for lower states in our DFT code, 8 runs (291 atoms): 595 to 2,079 s each on 32 vCPUs (AMD EPYC, Intel Xeon).", "HISS single point with a search for lower states in our DFT code (292 atoms): 59 s on one H200.", "TASK single point with a search for lower states in our DFT code, 9 runs (291 to 292 atoms): 134 to 1,200 s each on 16 vCPUs (AMD EPYC, Intel Xeon, Intel Xeon 6975P-C, Intel Xeon Platinum 8259CL).", "HSE06 relaxation in our DFT code (584 atoms): 32 s on one H200.", "HSE06 relaxation in our DFT code, 8 runs (583 atoms): 48 to 108 s each on one H100."]}